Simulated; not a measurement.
{"formula": "Au3Se5", "space_group": "P1", "property": "Bader charges", "method": {"name": "r²SCAN+rVV10, with Bader's analysis of the density", "program": "our DFT code", "known_error": "In our tests on over 100 crystals, our DFT code's and VASP's mean charges of an element differed by 0.01 e in the median, and by about 0.3 e at most, in perchlorates, where our DFT code's match a calculation with all the electrons."}, "notes": ["Sites are numbered by element in the order of the structure's list, and are given only where an element's atoms differ by 0.05 e or more.", "A Bader charge is not an oxidation state: in a salt it's usually smaller, and in an alloy it also counts how the atoms share the space.", "Our own script averages the atoms' charges, and gives any maximum of the density on a bond between two like atoms of a non-metal or metalloid to those atoms.", "Electrons between the atoms, as in an electride, count as an atom's unless the density has a maximum there.", "The values leave out spin–orbit coupling."], "caution": "The crystal's structure or ground state is in some doubt; see the notes after the results.", "values": {"mean_charges_e": {"Au": 0.11, "Se": -0.07}, "charges_of_unlike_sites_e": {"Au1": 0.14, "Au2": 0.14, "Au3": 0.03, "Au4": 0.06, "Au5": 0.17, "Au6": 0.14, "Se1": -0.03, "Se2": -0.07, "Se3": -0.24, "Se4": -0.08, "Se5": 0.12, "Se6": -0.06, "Se7": -0.19, "Se8": 0.04, "Se9": -0.06, "Se10": -0.11}, "mean_basin_volumes_Å3": {"Au": 23.3, "Se": 26.3}}, "structure": {"cell": {"a": 6.465, "b": 7.498, "c": 9.003, "alpha": 77.94, "beta": 80.15, "gamma": 72.1}, "sites": [["Au", "1a", 0, 0, 0], ["Au", "1a", 0.005, 0.5016, 1.003], ["Au", "1a", 0.4512, 0.2067, 0.7273], ["Au", "1a", 0.7928, 0.3488, 0.7398], ["Au", "1a", 0.6776, 0.7802, 0.3184], ["Au", "1a", 0.9017, 0.881, 0.591], ["Se", "1a", 0.0872, 0.5322, 0.6009], ["Se", "1a", 0.0687, 0.5778, 0.3359], ["Se", "1a", 0.2714, 0.6919, -0.0412], ["Se", "1a", 0.2687, 0.1799, 0.9859], ["Se", "1a", 0.2309, -0.0077, 0.5903], ["Se", "1a", 0.3184, 0.0368, 0.3202], ["Se", "1a", 0.7242, 0.2278, 0.5062], ["Se", "1a", 0.585, 0.7344, 0.6033], ["Se", "1a", 0.7308, 0.8136, 0.0339], ["Se", "1a", 0.7328, 0.319, 0.0274]], "relaxed_in": "r²SCAN+rVV10", "starting_structure": "a calculated one from the Alexandria database"}, "ground_state": {"method": "r²SCAN+rVV10", "program": "our DFT code", "energy_above_hull_meV_per_atom": 104, "magnetic_order": "none"}, "notes_on_the_results": {"notes": ["The remaining notes are on the crystal's structure and ground state.", "The crystal's relaxation moved far from the starting structure.", "The ground state's bands, in r²SCAN+rVV10, touch or overlap only slightly, and that functional can close a real gap."]}, "run_times": {"this_property": ["Our DFT code, r²SCAN+rVV10 single point with Bader charges (16 atoms, 240 k-points): 90 s on 16 vCPUs (Intel Xeon)."]}}